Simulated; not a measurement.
{"material": "amorphous SiO₂/largely crystalline HfO₂ with an oxide layer of 50% Ac and 50% Ge", "family": "dipole layers between amorphous silica and largely crystalline hafnia", "design": {"dopant": "Ge", "codopant": "Ac", "share": 50}, "added_cations_1e14_per_cm2": {"Ac": 3.63, "Ge": 3.63}, "method": "Learned potentials made this structure. NEP89 quenched the two films, and PET-MAD relaxed them, and then, with every mass set to 25 u, melted the middle of the stack at 5000 K, held it at 3200 K for 4.5 ps, cooled it to 1400 K in 9 ps and then to 100 K, and relaxed it. r²SCAN at 500 eV (PAW, Γ point, dipole correction) then relaxed it for up to 12 steps, towards 0.12 eV/Å. Atoms tagged 0 stayed where the potentials put them, and those tagged 2 moved as one body. The undoped stacks' and crystalline oxides' values were calculated beforehand in the DFT code, with the same PAW files. A threshold shift is the vacuum step of a blank, which is the same stack with a layer of HfO₂, less this stack's.", "check_against_measurements": "This method missed its check: for six elements, differences between mean shifts were 0.32 V off, where 0.25 was allowed and predicting no change gives 0.44. That supports a large change's direction, and not its size. The other quantities are unchecked. No measured shift was compared for Ac. No measured shift was compared for Ge.", "limits": "There is no silicon channel, gate metal or fixed charge, and the layer was put at the interface by hand. The potentials have no explicit long-range electrostatics. PET-MAD's energies favour large dipoles more than r²SCAN's do, so it probably exaggerates differences between layers. The slab's free faces can set its gap. The melt's height is fixed by an assumed volume for each oxide, which the added thickness mostly repeats.", "note": "This is one small glass. Its step scatters from glass to glass by 0.6 to 1.2 V, depending on the layer, so only the mean of many is a prediction. A state's shares are as the DFT code divides it among the atoms, and another division would give other shares.", "zero_of_the_shifts": "The blank only adds HfO₂ to HfO₂, which should shift nothing, yet its vacuum step lies 0.26 ± 0.05 V from that of the stack with no layer, for an unknown cause. So the zero of these shifts is unsure by about that much, and those from the blank were mostly more negative than the measured ones.", "threshold_shift_of_all_cells_V": {"mean": -0.442, "standard_error": 0.082, "cells": 124, "mean_from_the_stack_with_no_layer": -0.177}, "r2SCAN": {"vacuum_step_hafnia_less_silica_eV": -2.813, "slab_gap_eV": 2.625, "highest_filled_state_shares": {"O": 0.96, "Si": 0.03, "Hf": 0.0, "Ac": 0.01, "Ge": 0.0}, "lowest_empty_state_shares": {"O": 0.56, "Si": 0.0, "Hf": 0.19, "Ac": 0.01, "Ge": 0.24}, "threshold_shift_V": 1.424, "largest_force_left_eV_per_angstrom": 0.047, "dopants": {"Ac": {"effective_coordination_number": 6.41, "oxygen_bond_angstrom": 2.599, "share_of_its_oxygens_on_Si": 0.43, "share_of_its_oxygens_on_Hf": 0.57}, "Ge": {"effective_coordination_number": 3.97, "oxygen_bond_angstrom": 1.754, "share_of_its_oxygens_on_Si": 0.2, "share_of_its_oxygens_on_Hf": 0.67}}, "Si_O_Si_bridges": 44, "oxygens_on_one_Si": 9, "O_O_bonds": 0}, "structure_from_the_learned_potentials": {"cell_angstrom": [10.5, 10.5, 29.0], "elements": "O O O Si O O Si Si O O O O O O Si O O Si Si O O O Si O O Si Si Si Si O O O Si Si O O O O O O O O O Si O Si O O O O O O Si Si Si O Si O Si O Si O O Si O Si Si O O O O O O O Hf O O O Hf O O O Hf O O O O Hf Hf Hf O Hf Hf Hf O Hf Hf O Hf O Hf Hf O O O Hf Hf O O O O O Hf O O O Hf O O O Hf Hf O Hf O Hf Hf O O O O O O O O O Hf O O O O O O O O O Ac O O Ge O O O Ac O Ge O O Ac O O Ge O O Ge Ac", "tags": "0010101110110011100001100000111101010111100011001100110001111111000011002121222112111212221121211121112122122111121222122221211111122211222212121111111111111111111111", "positions_angstrom": [[1.993, 1.491, 8.638], [4.124, 2.274, 7.241], [2.423, 9.406, 11.948], [9.264, 4.665, 5.717], [8.481, 8.893, 9.954], [5.684, 2.677, 5.21], [4.628, 9.995, 9.287], [3.7, 4.132, 10.942], [8.329, 0.91, 10.102], [8.797, 4.752, 7.272], [6.535, 8.305, 12.061], [0.724, 5.888, 9.672], [2.145, 7.383, 7.702], [10.11, 0.345, 8.394], [6.42, 5.435, 10.265], [1.481, 8.627, 14.658], [3.501, 3.593, 9.444], [0.971, 0.713, 7.631], [4.201, 2.12, 5.636], [4.209, 0.537, 5.274], [8.827, 8.846, 5.727], [4.036, 2.882, 11.929], [8.698, 10.248, 9.026], [0.707, 1.694, 6.348], [6.186, 9.282, 5.706], [2.077, 8.446, 6.469], [9.853, 7.606, 6.037], [4.667, 9.713, 6.094], [4.849, 1.525, 11.536], [2.51, 6.969, 11.035], [7.618, 4.971, 11.287], [6.576, 4.562, 8.895], [0.854, 7.152, 8.666], [8.954, 4.068, 11.049], [7.365, 2.613, 7.341], [4.952, 5.175, 10.935], [4.688, 10.034, 7.683], [3.521, 8.91, 9.655], [1.001, 6.459, 12.866], [0.923, 8.464, 9.699], [4.683, 0.68, 12.896], [10.065, 7.369, 7.663], [2.804, 2.816, 5.063], [7.881, 3.848, 8.258], [4.347, 0.885, 10.126], [7.86, 1.446, 11.532], [1.689, 9.894, 7.073], [1.978, 3.761, 7.34], [10.29, 4.756, 11.657], [6.657, 6.962, 9.838], [3.549, 8.567, 5.793], [7.71, 10.076, 7.73], [2.271, 8.539, 10.629], [1.266, 5.835, 11.28], [2.926, 2.761, 8.208], [8.186, 3.61, 5.044], [1.425, 3.113, 5.954], [6.052, 9.551, 9.856], [7.334, 0.278, 14.255], [6.116, 9.853, 14.77], [6.989, 8.405, 10.529], [8.85, 2.694, 11.987], [6.378, 2.05, 11.363], [0.711, 7.247, 14.248], [9.304, 6.249, 5.3], [7.235, 2.443, 5.718], [7.643, 9.903, 6.119], [7.726, 0.898, 5.428], [8.904, 3.563, 9.506], [2.284, 4.575, 11.579], [0.268, 4.088, 5.384], [0.856, 7.983, 5.485], [8.233, 4.82, 23.904], [9.779, 10.248, 18.406], [1.689, 3.067, 23.528], [3.6, 6.249, 17.903], [8.231, 1.32, 23.899], [0.217, 10.068, 22.142], [9.604, 8.317, 22.429], [6.812, 1.437, 20.105], [6.752, 9.966, 18.498], [0.215, 3.069, 22.14], [8.242, 10.276, 19.77], [1.259, 0.745, 16.246], [0.976, 6.371, 18.576], [2.94, 10.075, 21.944], [3.981, 8.269, 20.22], [1.69, 10.068, 23.53], [1.69, 6.566, 23.523], [6.94, 6.568, 23.531], [9.404, 4.768, 20.172], [5.4, 1.149, 18.687], [4.356, 8.32, 22.426], [2.763, 9.938, 19.737], [2.984, 8.32, 23.896], [0.024, 8.245, 18.486], [7.75, 6.395, 19.779], [6.816, 4.569, 19.788], [6.936, 3.067, 23.528], [4.076, 10.261, 18.213], [8.048, 2.967, 19.922], [5.168, 4.891, 18.342], [0.541, 1.319, 23.956], [3.976, 1.213, 20.355], [2.984, 4.817, 23.894], [9.603, 1.318, 22.428], [2.667, 2.841, 19.836], [5.792, 8.322, 23.956], [5.466, 3.067, 22.138], [4.592, 4.358, 16.424], [1.395, 8.429, 20.046], [8.942, 8.259, 20.019], [7.862, 2.886, 16.236], [2.942, 6.57, 21.94], [8.649, 2.442, 18.078], [5.468, 6.57, 22.141], [4.351, 1.317, 22.428], [0.543, 4.821, 23.954], [9.6, 7.544, 14.077], [8.191, 10.068, 21.945], [6.939, 10.068, 23.528], [9.602, 4.818, 22.429], [8.234, 8.318, 23.902], [0.076, 1.532, 17.659], [0.543, 8.315, 23.954], [2.781, 6.63, 19.841], [3.128, 5.565, 15.895], [9.772, 2.356, 15.874], [1.636, 1.197, 19.216], [6.982, 4.625, 17.131], [8.946, 6.3, 18.107], [8.19, 6.568, 21.946], [0.218, 6.567, 22.134], [5.791, 4.818, 23.953], [9.398, 1.419, 20.36], [8.803, 4.763, 15.461], [4.355, 4.818, 22.424], [5.79, 1.317, 23.954], [2.937, 3.064, 21.941], [2.982, 1.32, 23.904], [0.838, 3.437, 18.217], [8.188, 3.072, 21.944], [1.878, 8.948, 17.653], [5.47, 10.069, 22.135], [3.6, 10.065, 15.486], [7.836, 0.322, 12.704], [0.336, 3.94, 14.14], [2.555, 3.799, 14.885], [7.481, 7.414, 15.916], [8.092, 5.88, 16.601], [10.015, 8.266, 16.592], [7.084, 1.869, 14.639], [8.609, 10.154, 15.115], [4.337, 1.978, 15.06], [4.184, 5.098, 20.216], [8.86, 8.464, 15.349], [4.214, 3.0, 18.616], [6.238, 6.811, 18.628], [4.395, 8.719, 13.109], [6.088, 1.932, 16.999], [1.109, 6.076, 15.344], [0.376, 4.84, 19.154], [4.098, 7.054, 15.126], [1.698, 4.69, 20.293], [1.983, 9.668, 16.024], [5.263, 8.535, 16.918]]}, "structure_after_r2SCAN": {"cell_angstrom": [10.5, 10.5, 29.0], "elements": "O O O Si O O Si Si O O O O O O Si O O Si Si O O O Si O O Si Si Si Si O O O Si Si O O O O O O O O O Si O Si O O O O O O Si Si Si O Si O Si O Si O O Si O Si Si O O O O O O O Hf O O O Hf O O O Hf O O O O Hf Hf Hf O Hf Hf Hf O Hf Hf O Hf O Hf Hf O O O Hf Hf O O O O O Hf O O O Hf O O O Hf Hf O Hf O Hf Hf O O O O O O O O O Hf O O O O O O O O O Ac O O Ge O O O Ac O Ge O O Ac O O Ge O O Ge Ac", "tags": "0010101110110011100001100000111101010111100011001100110001111111000011002121222112111212221121211121112122122111121222122221211111122211222212121111111111111111111111", "positions_angstrom": [[1.993, 1.491, 8.638], [4.124, 2.274, 7.241], [2.362, 9.399, 11.929], [9.264, 4.665, 5.717], [8.518, 8.883, 9.918], [5.684, 2.677, 5.21], [4.655, 9.965, 9.278], [3.776, 4.08, 10.92], [8.329, 0.918, 10.032], [8.797, 4.752, 7.272], [6.699, 8.189, 12.051], [0.766, 5.858, 9.623], [2.145, 7.383, 7.702], [10.11, 0.345, 8.394], [6.461, 5.424, 10.259], [1.524, 8.428, 14.507], [3.572, 3.579, 9.416], [0.971, 0.713, 7.631], [4.201, 2.12, 5.636], [4.209, 0.537, 5.274], [8.827, 8.846, 5.727], [4.096, 2.817, 11.897], [8.712, 10.238, 9.0], [0.707, 1.694, 6.348], [6.186, 9.282, 5.706], [2.077, 8.446, 6.469], [9.853, 7.606, 6.037], [4.667, 9.713, 6.094], [4.92, 1.475, 11.463], [2.55, 6.958, 10.98], [7.669, 4.959, 11.269], [6.576, 4.537, 8.903], [0.854, 7.152, 8.666], [8.978, 4.029, 11.005], [7.365, 2.613, 7.341], [5.008, 5.148, 10.962], [4.688, 10.034, 7.683], [3.525, 8.913, 9.67], [1.085, 6.302, 12.776], [0.902, 8.447, 9.699], [4.788, 0.554, 12.768], [10.065, 7.369, 7.663], [2.804, 2.816, 5.063], [7.881, 3.848, 8.258], [4.4, 0.891, 10.046], [7.896, 1.416, 11.472], [1.689, 9.894, 7.073], [1.978, 3.761, 7.34], [10.348, 4.672, 11.55], [6.691, 6.936, 9.786], [3.549, 8.567, 5.793], [7.71, 10.076, 7.73], [2.25, 8.538, 10.612], [1.339, 5.777, 11.199], [2.926, 2.761, 8.208], [8.186, 3.61, 5.044], [1.425, 3.113, 5.954], [6.045, 9.49, 9.913], [7.366, 0.075, 14.087], [6.201, 9.602, 14.613], [7.06, 8.358, 10.51], [8.882, 2.658, 11.958], [6.429, 2.055, 11.316], [0.747, 7.051, 14.148], [9.304, 6.249, 5.3], [7.235, 2.443, 5.718], [7.643, 9.903, 6.119], [7.726, 0.898, 5.428], [8.912, 3.523, 9.476], [2.349, 4.517, 11.512], [0.268, 4.088, 5.384], [0.856, 7.983, 5.485], [8.232, 4.537, 23.635], [9.809, 9.986, 18.158], [1.687, 2.784, 23.259], [3.63, 5.96, 17.664], [8.229, 1.038, 23.631], [0.216, 9.785, 21.874], [9.602, 8.034, 22.16], [6.839, 1.164, 19.884], [6.79, 9.728, 18.236], [0.214, 2.786, 21.872], [8.276, 10.006, 19.493], [1.38, 0.542, 16.032], [1.005, 6.094, 18.329], [2.939, 9.792, 21.676], [4.007, 7.989, 19.975], [1.688, 9.785, 23.261], [1.688, 6.284, 23.255], [6.939, 6.285, 23.263], [9.432, 4.484, 19.905], [5.433, 0.888, 18.472], [4.354, 8.037, 22.158], [2.774, 9.657, 19.438], [2.982, 8.037, 23.627], [0.049, 7.969, 18.238], [7.765, 6.124, 19.501], [6.844, 4.285, 19.513], [6.935, 2.784, 23.26], [4.119, 10.005, 17.964], [8.062, 2.692, 19.651], [5.209, 4.595, 18.06], [0.539, 1.036, 23.687], [3.994, 0.952, 20.102], [2.982, 4.534, 23.626], [9.602, 1.035, 22.16], [2.671, 2.577, 19.559], [5.791, 8.039, 23.688], [5.464, 2.784, 21.87], [4.668, 4.128, 16.163], [1.424, 8.135, 19.803], [8.967, 7.992, 19.789], [7.938, 2.683, 16.021], [2.941, 6.287, 21.672], [8.745, 2.213, 17.856], [5.466, 6.287, 21.873], [4.349, 1.034, 22.16], [0.541, 4.538, 23.685], [9.65, 7.342, 13.88], [8.19, 9.786, 21.676], [6.937, 9.785, 23.26], [9.6, 4.536, 22.16], [8.232, 8.035, 23.633], [0.12, 1.268, 17.396], [0.541, 8.033, 23.686], [2.817, 6.347, 19.568], [3.165, 5.332, 15.646], [9.821, 2.081, 15.646], [1.659, 0.906, 18.981], [7.048, 4.445, 16.875], [8.99, 6.09, 17.864], [8.189, 6.285, 21.677], [0.216, 6.285, 21.866], [5.79, 4.535, 23.684], [9.418, 1.144, 20.114], [8.907, 4.518, 15.237], [4.353, 4.535, 22.156], [5.788, 1.035, 23.686], [2.935, 2.781, 21.673], [2.981, 1.037, 23.636], [0.92, 3.15, 18.007], [8.186, 2.789, 21.676], [1.909, 8.726, 17.458], [5.468, 9.786, 21.867], [3.69, 9.794, 15.286], [7.892, 0.22, 12.556], [0.399, 3.707, 13.865], [2.616, 3.603, 14.65], [7.544, 7.194, 15.685], [8.184, 5.665, 16.326], [10.046, 8.05, 16.358], [7.087, 1.649, 14.509], [8.68, 9.976, 14.914], [4.35, 1.827, 14.898], [4.194, 4.784, 19.97], [8.886, 8.28, 15.112], [4.181, 2.721, 18.32], [6.244, 6.542, 18.412], [4.429, 8.546, 12.932], [6.209, 1.812, 16.92], [1.148, 5.877, 15.23], [0.414, 4.564, 18.908], [4.133, 6.807, 14.885], [1.707, 4.427, 20.08], [2.074, 9.457, 15.826], [5.317, 8.263, 16.66]]}, "run_times": ["melt and quench of 2 cells with the learned potential PET-MAD, 64 runs (166 atoms): 2,563 to 6,130 s each on 4 vCPUs (AMD EPYC, Intel Xeon).", "r²SCAN relaxation, 128 runs (166 atoms): 280 to 3,673 s each on 16 vCPUs (AMD EPYC, Intel Xeon).", "HSE06 single point, 4 runs (166 atoms): 729 to 1,142 s each on 16 vCPUs (AMD EPYC)."]}